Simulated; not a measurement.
{"formula": "MgFeSnF6", "space_group": "C2", "property": "refractive index and optical absorption", "method": {"name": "r²SCAN+U by independent particles, moved to HSE06's gap, without excitons, local fields, phonons or spin–orbit coupling", "program": "dft", "known_error": "We have no test on magnets, and in our tests on 54 other crystals with direct gaps over 1.2 eV, it missed the refractive index measured below the gap by 3% on average."}, "notes": ["In a magnet one shift for all transitions is crude, and those within an ion's own shell, which colour many such crystals, are missing.", "The onsets share the error of HSE06's gap. In our tests on 44 magnetic insulators of 3d metals, HSE06 missed the measured gap, mostly an edge of absorption, by 0.7 eV on average, and was usually too wide.", "Coordinates of k are in the reciprocal axes of the conventional cell.", "The remaining notes are on the crystal's structure and ground state.", "In our tests on five chlorides and bromides, the gap in r²SCAN with a U was up to 1.5 eV too narrow. We have tested no fluoride, whose gap may be several eV too narrow.", "r²SCAN+U can choose the wrong magnetic order, or give one to a crystal that really has none."], "caution": "Some of these results are doubtful; see the notes after them.", "values": {"refractive_index_at_long_wavelengths": 1.64, "electronic_permittivity": 2.67, "refractive_index_at_589_nm": 1.67, "birefringence_at_long_wavelengths": 0.008, "birefringence_at_589_nm": 0.01, "abbe_number": 27, "onset_of_direct_absorption_at_1_per_μm_eV": 5.03, "onset_above_band_gap_eV": 1.29, "onset_of_direct_absorption_at_10_per_μm_eV": 5.2, "direct_absorption_at_589_nm_per_μm": 0, "efficiency_of_an_ideal_solar_cell_0.5_μm_thick_by_direct_absorption_percent": 0.0}, "structure": {"cell": {"a": 5.291, "b": 9.518, "c": 5.058, "beta": 90.66}, "sites": [["Mg", "2a", 0, 0, 0], ["Fe", "2a", 0, 0.6723, 0], ["Sn", "2b", 0, 0.3463, 0.5], ["F", "4c", 0.1392, 0.8454, 0.7853], ["F", "4c", 0.1816, 0.1454, 0.798], ["F", "4c", 0.1842, 0.5092, 0.7716]], "relaxed_in": "r²SCAN+U (U = 2.5 eV on Fe)", "starting_structure": "a calculated one from the Alexandria database"}, "ground_state": {"method": "r²SCAN+U", "program": "dft", "energy_above_hull_meV_per_atom": 68, "magnetic_order": "ferromagnetic", "kind_of_order_is_decided_in_this_method": false}, "notes_on_the_results": {"notes": ["Every transition is moved up by 0.53 eV, which makes the least direct gap 3.87 eV, as in HSE06. The band gap in HSE06 is 3.74 eV, and without a phonon or the flip of a spin nothing is absorbed between the two.", "The transition across r²SCAN+U's least direct gap, at the zone-boundary point k = (0, 0, 0.5), is weak: its Kane energy 2|p|²/m is 0.02 eV, as a mean over polarisations. The first transition at that point whose mean Kane energy is 1 eV or more lies 1.19 eV higher.", "Direct absorption that is under 1 per μm, but can still matter in a thick piece, begins at the least direct gap of 3.87 eV.", "Some polarisation reaches 1 per μm at 4.13 eV, but from 4.22 to 4.89 eV none does, and only at 5.15 eV do they all. The first polarisation lies along b and the last along b, 0° apart. In between, the strongest absorption falls back to 0.31 per μm, at 4.70 eV.", "Up to 11 eV, the mean ε₂, smoothed, has peaks of 2.9 at 5.7 eV, 3.5 at 6.5 eV and 2.1 at 10.0 eV.", "A weaker band lies below the main absorption, and the onset at 1 per μm may be either's.", "The remaining notes are on the crystal's structure and ground state.", "The magnetic order is undecided, since the lowest states are too close to rank with confidence.", "The gap depends on the order: in r²SCAN+U and on the same k-points, another state, with opposed spins and no net moment, has a gap that is 0.09 eV wider."]}, "run_times": {"this_property": ["HSE06 single point with band energies (9 atoms, 45 k-points, bands at 5 k-points, spin-polarised): 36 s on 16 vCPUs (AMD EPYC).", "r²SCAN+U single point with independent-particle optics, 2 runs (9 atoms, 320 k-points, spin-polarised): 45 s (1 k-point for the optics, 20 empty bands) and 3.1 min (33 empty bands) on 16 vCPUs (AMD EPYC).", "Together these used 71 vCPU-minutes."]}}